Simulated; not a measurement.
{"formula": "Ag2AlF5", "space_group": "Cmcm", "property": "electric field gradients and quadrupole couplings", "method": {"name": "r²SCAN", "program": "dft", "known_error": "In our tests on 74 crystals, 83 quadrupole couplings of various elements lay typically 10% from the measured ones, and within 25% four times in five, though small ones can be far off."}, "notes": ["The gradients are for atoms at rest. Vzz is the tensor's principal value of largest size. A coupling is the size of eQVzz/h, for the isotope's tabulated quadrupole moment Q (Stone, IAEA, INDC(NDS)-0833, 2021). A site's number counts its element's sites in the structure's order.", "The remaining notes are on the crystal's structure and ground state.", "r²SCAN puts Cu's and Ag's filled d levels too high, so such a compound's gap is typically 1 to 2 eV too narrow, and can close."], "caution": "Some of these results are doubtful; see the notes after them.", "values": {"sites": {"Ag": {"Vzz_1e21_V_per_m2": 7.11, "asymmetry": 0.72}, "Al": {"Vzz_1e21_V_per_m2": 1.83, "asymmetry": 0.35, "Vzz_axis": "towards a neighbouring F", "isotope": "27Al", "quadrupole_coupling_size_MHz": 6.5, "highest_NQR_line_MHz": 1.9}, "F1": {"Vzz_1e21_V_per_m2": 9.79, "asymmetry": 0.15}, "F2": {"Vzz_1e21_V_per_m2": -6.81, "asymmetry": 0.96}, "F3": {"Vzz_1e21_V_per_m2": 5.71, "asymmetry": 0.33}}}, "structure": {"cell": {"a": 9.39, "b": 6.081, "c": 7.187}, "sites": [["Ag", "8g", 0.1494, 0.5308, 0.25], ["Al", "4a", 0, 0, 0], ["F", "4c", 0, 0.9416, 0.25], ["F", "8e", 0.1915, 0, 0], ["F", "8f", 0, 0.2896, 0.0396]], "relaxed_in": "r²SCAN", "starting_structure": "a calculated one, made by putting other elements into a structure from the Materials Project or the Crystallography Open Database and relaxing it with the learned potential PET-OMat"}, "ground_state": {"method": "r²SCAN", "program": "dft", "energy_above_hull_meV_per_atom": 33, "magnetic_order": "none"}, "notes_on_the_results": {"notes": ["By Löwdin's projections, Al's p orbital along the axis of Vzz holds 0.38 electrons, and the two across it 0.38 each on average. These counts move charge from anions to cations, so they compare only between sites with like neighbours, and to about 0.03 electron. In our tests an imbalance of under 0.2 electron followed the gradient poorly.", "Where the asymmetry is near 1, Vzz's sign and axis say little.", "The remaining notes are on the crystal's structure and ground state.", "The crystal's relaxation moved far from the starting structure.", "The crystal lies 33 meV per atom above another structure of this formula, one from Alexandria in space group Immm."]}, "run_times": {"this_property": ["r²SCAN single point with electric field gradients (16 atoms, 192 k-points): 11 s on 4 vCPUs (AMD EPYC).", "r²SCAN single point (16 atoms, 192 k-points): 15 s on 4 vCPUs (AMD EPYC).", "Together these used 1.7 vCPU-minutes."]}}